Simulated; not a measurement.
{"formula": "SrSi", "space_group": "Immm", "property": "phonon-limited electrical resistivity", "method": {"name": "An attempt at harmonic phonons and their coupling to each spin's electrons by linear response in PBEsol, without spin–orbit coupling", "program": "dft", "known_error": "It leaves out magnons and disorder of the spins, and in our tests it gave 0.24 to 0.79 times the measured resistivities of seven magnets that are ordered at 300 K, and Fe's current a polarisation of 21%, against 77% measured in a film (arXiv:2412.20531)."}, "notes": ["It's in PBEsol since we don't run r²SCAN's linear response on magnets.", "The remaining notes are on the crystal's structure and ground state.", "A real form can lie above another if it is made at high pressure or temperature. DFT can also misrank two forms, as r²SCAN puts rutile above anatase, and hcp Co above bcc."], "caution": "The crystal's structure or ground state is in some doubt; see the notes after the results.", "structure": {"cell": {"a": 4.82, "b": 12.894, "c": 18.033}, "sites": [["Sr", "2a", 0, 0, 0], ["Sr", "2c", 0.5, 0.5, 0], ["Sr", "4g", 0, 0.2916, 0], ["Sr", "4j", 0.5, 0, 0.3292], ["Sr", "8l", 0, 0.1661, 0.1877], ["Si", "4j", 0.5, 0, 0.1423], ["Si", "8l", 0, 0.1796, 0.3709], ["Si", "8l", 0, 0.3444, 0.4321]], "relaxed_in": "r²SCAN", "starting_structure": "a calculated one from the Materials Project"}, "values": {"resistivity_300K_microohm_cm": null}, "ground_state": {"method": "r²SCAN", "program": "dft", "energy_above_hull_meV_per_atom": 48, "magnetic_order": "ferromagnetic", "kind_of_order_is_decided_in_this_method": false}, "notes_on_the_results": {"notes": ["No value is given. PBEsol loses its moments, so the response would be of another state than the ground state's. Either state may be the real one.", "The remaining notes are on the crystal's structure and ground state.", "The crystal lies 48 meV per atom above another structure of this formula, a measured one (COD 1538529) in space group Cmcm.", "The magnetic order is undecided, since no order with opposed spins was tried. DFT often gives a metal weak moments that the real one lacks, so this one's may not be real."]}, "run_times": {"this_property": ["PBEsol single point (20 atoms, 24 k-points, spin-polarised): 17 s on 4 vCPUs (Intel Xeon).", "PBEsol single point, 2 runs (20 atoms, 192 k-points): 15 s and 32 s (spin-polarised) on 16 vCPUs (Intel Xeon).", "PBEsol relaxation (20 atoms, 81 k-points, 5 steps): 18 s on 16 vCPUs (Intel Xeon).", "Together these used 18 vCPU-minutes."]}}